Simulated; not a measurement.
{"formula": "MgSiP2", "space_group": "I-42d", "property": "band gap", "method": {"name": "HSE06, without phonons or spin–orbit coupling, but for the values that name the coupling", "program": "dft", "known_error": "In our tests on 150 semiconductors to which it gave 1 to 4 eV, HSE06 missed the measured gap by 0.3 eV on average, and was up to about 1 eV too narrow in ionic ones."}, "values": {"band_gap_eV": 2.0, "gap_type": "direct", "valence_top_at": "Γ", "conduction_bottom_at": "Γ", "least_direct_gap_eV": 2.0, "band_gap_with_spin_orbit_eV": 2.0}, "measured": ["The measured band gap is 2.34 eV, at an unstated temperature, from the optical transmission cut-off, on a single crystal, taken here to be of the form with space group I-42d (Chen et al., Advanced Science, 2022).", "A measured gap includes the effects of vibrations and of spin–orbit coupling, which usually narrow it, and an optical one is lower again by the exciton's binding. Where the gap is indirect, a value that isn't said to be direct or indirect may be the lowest direct gap.", "Measured: band gap 2.34 eV (chalcopyrite, UV-vis-NIR transmittance).", "Measured: band gap 2.03 eV (chalcopyrite)."], "structure": {"cell": {"a": 5.721, "c": 10.195}, "sites": [["Mg", "4a", 0, 0, 0], ["Si", "4b", 0, 0, 0.5], ["P", "8d", 0.2927, 0.25, 0.125]], "relaxed_in": "r²SCAN", "starting_structure": "a calculated one from the Open Quantum Materials Database"}, "ground_state": {"method": "r²SCAN", "program": "dft", "energy_above_hull_meV_per_atom": 0, "band_gap_eV": 1.62, "magnetic_order": "none"}, "notes_on_the_results": {"notes": ["Spin–orbit coupling doesn't change the gap in r²SCAN on this structure, and so is taken not to change HSE06's."]}, "run_times": {"this_property": ["HSE06 single point with band energies (8 atoms, 75 k-points, bands at 3 k-points): 37 s on 16 vCPUs (Intel Xeon).", "r²SCAN+SOC single point with band energies (8 atoms, 75 k-points, with a search for the band edges): 23 s on 16 vCPUs (AMD EPYC).", "Together these used 16 vCPU-minutes.", "Of these, the runs added for a study of the band edges with spin–orbit coupling used 6.1 vCPU-minutes."]}}